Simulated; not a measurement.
{"formula": "K2CaThF8", "space_group": "I-4m2", "property": "Bader charges", "method": {"name": "r²SCAN, with Bader's analysis of the density", "program": "our DFT code", "known_error": "In our tests on over 100 crystals, our DFT code's and VASP's mean charges of an element differed by 0.01 e in the median, and by about 0.3 e at most, in perchlorates, where our DFT code's match a calculation with all the electrons."}, "notes": ["A Bader charge is not an oxidation state: in a salt it's usually smaller, and in an alloy it also counts how the atoms share the space.", "Our own script averages the atoms' charges, and gives any maximum of the density on a bond between two like atoms of a non-metal or metalloid to those atoms.", "The values leave out spin–orbit coupling.", "The remaining notes are on the crystal's structure and ground state.", "The gap of a halide in r²SCAN is typically 25 to 35% too narrow, by our tests."], "values": {"mean_charges_e": {"K": 0.89, "Ca": 1.72, "Th": 3.01, "F": -0.81}, "mean_basin_volumes_Å3": {"K": 17.6, "Ca": 12.2, "Th": 17.4, "F": 15.4}}, "structure": {"cell": {"a": 5.875, "c": 11.13}, "sites": [["K", "2a", 0, 0, 0], ["K", "2c", 0, 0.5, 0.25], ["Ca", "2b", 0, 0, 0.5], ["Th", "2d", 0, 0.5, 0.75], ["F", "16j", 0.214, 0.2562, 0.6272]], "relaxed_in": "r²SCAN", "starting_structure": "a calculated one from the Alexandria database"}, "ground_state": {"method": "r²SCAN", "program": "our DFT code", "energy_above_hull_meV_per_atom": 35, "magnetic_order": "none"}, "notes_on_the_results": {"notes": ["The basins leave out 2% of the cell, where the density is under 0.001 electrons per bohr³."]}, "run_times": {"this_property": ["Our DFT code, r²SCAN single point with Bader charges (12 atoms, 200 k-points): 12 s on 4 vCPUs (Intel Xeon)."]}}